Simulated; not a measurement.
{"formula": "Hf6Co5Ni", "space_group": "Immm", "property": "Bader charges", "method": {"name": "r²SCAN, with Bader's analysis of the density", "program": "our DFT code", "known_error": "In our tests on over 100 crystals, our DFT code's and VASP's mean charges of an element differed by 0.01 e in the median, and by about 0.3 e at most, in perchlorates, where our DFT code's match a calculation with all the electrons."}, "notes": ["A Bader charge is not an oxidation state: in a salt it's usually smaller, and in an alloy it also counts how the atoms share the space.", "Our own script averages the atoms' charges, and gives any maximum of the density on a bond between two like atoms of a non-metal or metalloid to those atoms.", "Electrons between the atoms, as in an electride, count as an atom's unless the density has a maximum there.", "The values leave out spin–orbit coupling.", "The remaining notes are on the crystal's structure and ground state.", "r²SCAN puts the magnetic metals Cr, Fe and Co too low in energy beside many of their compounds, so one that has been made can seem unstable, most of all where that element is among its competing phases.", "r²SCAN can give a metal moments that are too large, or that the real one lacks, and can choose the wrong order."], "values": {"mean_charges_e": {"Hf": 1.37, "Co": -1.36, "Ni": -1.39}, "mean_basin_volumes_Å3": {"Hf": 14.1, "Co": 17.7, "Ni": 17.4}}, "structure": {"cell": {"a": 4.483, "b": 6.327, "c": 13.452}, "sites": [["Hf", "4g", 0, 0.2504, 0], ["Hf", "8l", 0, 0.2494, 0.3335], ["Co", "2b", 0, 0.5, 0.5], ["Co", "4i", 0, 0, 0.1656], ["Co", "4j", 0.5, 0, 0.3332], ["Ni", "2c", 0.5, 0.5, 0]], "relaxed_in": "r²SCAN", "starting_structure": "a calculated one from the Alexandria database"}, "ground_state": {"method": "r²SCAN", "program": "our DFT code", "energy_above_hull_meV_per_atom": 34, "magnetic_order": "ferrimagnetic"}, "run_times": {"this_property": ["Our DFT code, r²SCAN single point with Bader charges (12 atoms, 576 k-points, spin-polarised): 83 s on 16 vCPUs (AMD EPYC)."]}}